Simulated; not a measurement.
{"formula": "CsCe2CuS4", "space_group": "Cmcm", "property": "a calculation that gave no result", "of": {"calculation": "magnetocrystalline anisotropy", "settings": {"functional": "r2SCAN", "self-consistent": false}}, "method": {"name": "magnetocrystalline anisotropy, for the crystal as relaxed in r²SCAN+rVV10", "program": "dft"}, "notes": ["The remaining notes are on the crystal's structure and ground state.", "r²SCAN leaves the 4f electron of trivalent Ce at the Fermi level, which can make an insulator a metal. A partly filled 4f shell has several states in r²SCAN, and a calculation can end in one that is up to 0.1 eV per atom above the lowest.", "Beside the open 4f shell of trivalent Ce, Eu or Yb, the gap in r²SCAN+rVV10 usually opens at the 4f levels, and was 4 to 8 times too narrow in our tests on five oxides.", "r²SCAN+rVV10 can choose the wrong magnetic order, or give one to a crystal that really has none."], "caution": "The crystal's structure or ground state is in some doubt; see the notes after the results.", "structure": {"cell": {"a": 4.126, "b": 14.438, "c": 14.072}, "sites": [["Cs", "4c", 0, 0.1024, 0.25], ["Ce", "8f", 0, 0.3656, 0.059], ["Cu", "4c", 0, 0.8308, 0.25], ["S", "4a", 0, 0, 0], ["S", "4c", 0, 0.4144, 0.25], ["S", "8f", 0, 0.2574, 0.6112]], "relaxed_in": "r²SCAN+rVV10", "starting_structure": "a calculated one, made by putting other elements into a structure from the Materials Project or the Crystallography Open Database and relaxing it with the learned potential PET-OMat"}, "ground_state": {"method": "r²SCAN+rVV10", "program": "dft", "energy_above_hull_meV_per_atom": 0, "magnetic_order": "ferrimagnetic", "kind_of_order_is_decided_in_this_method": false}, "notes_on_the_results": {"notes": ["The anisotropy is not settled, since r²SCAN loses the gap that the crystal has in its ground state; and since the spins' response to spin–orbit coupling could not be solved in second variation. The finest k-mesh has 96 points, with a smearing of 0.1 eV.", "The remaining notes are on the crystal's structure and ground state.", "The magnetic order is undecided, since the lowest states are too close to rank with confidence.", "The gap depends on the order: in r²SCAN+rVV10 and on the same k-points, another state, with opposed spins and no net moment, has a gap that is 0.10 eV wider."]}, "run_times": {"this_calculation": ["r²SCAN single point with force-theorem magnetic anisotropy, stopped by an error (16 atoms, 40 k-points, spin-polarised): 5.1 min on 16 vCPUs (Intel Xeon).", "r²SCAN single point, 2 runs (16 atoms, spin-polarised): 3.6 min (40 k-points) and 14 min (96 k-points) on 16 vCPUs (Intel Xeon).", "pymatgen, Ewald sums of magnetic dipoles: 1 s on 4 vCPUs (AMD EPYC).", "Together these used 6.0 vCPU-hours."]}}